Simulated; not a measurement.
{"formula": "FeCo2Zn", "space_group": "P4/mmm", "property": "optical response and colour of a metal", "method": {"name": "r²SCAN", "program": "dft", "known_error": "In our tests on 21 metals, its reflectance near 633 nm missed the measured one by 4 percentage points in the median, but by 19 to 28 in copper, TiN and AuAl₂, and in an earlier test by 38 in VN."}, "notes": ["The spectrum is that of independent particles, without local fields or spin–orbit coupling. The free electrons' damping isn't calculated, but taken as 0.1 eV. The transitions between bands are smeared by 0.1 eV, and their lifetimes, which would smooth peaks and dips, are left out.", "A reflectance is a flat surface's at normal incidence, and the colour is that of its mirror reflection in daylight. They and ε are means over polarisations. The film is free-standing and has that mean ε, and the sunlight is AM1.5G. The sphere is far smaller than the wavelength, and a value for a range is a mean over photon energy.", "These are the figures of the magnetic order that is given, and can change much with that order. The plasma energy and colour can be far off if the moments are false.", "The lowest plasmon is taken as the first energy at which ε₁ rises through zero with an ε₂ under 2, or under 5 if that zero is sharp. The strongest peak of energy loss can lie far higher. Over 8 eV ε₁ often grazes zero, so the plasmon can be many eV wide, and another zero could have counted. Its energy hasn't been tested against measurement.", "The remaining notes are on the crystal's structure and ground state.", "r²SCAN puts the magnetic metals Cr, Fe and Co too low in energy beside many of their compounds, so one that has been made can seem unstable, most of all where that element is among its competing phases.", "r²SCAN can give a metal moments that are too large, or that the real one lacks, and can choose the wrong order."], "structure": {"cell": {"a": 2.856, "c": 5.672}, "sites": [["Fe", "1a", 0, 0, 0], ["Co", "2h", 0.5, 0.5, 0.2391], ["Zn", "1b", 0, 0, 0.5]], "relaxed_in": "r²SCAN", "starting_structure": "a calculated one from the Alexandria database"}, "values": {"unscreened_plasma_energy_of_free_electrons_eV": 4.18, "least_unscreened_plasma_energy_over_polarisations_eV": 2.51, "polarisation_of_plasmon_and_onset": "across c", "lowest_plasmon_eV": 14.88, "interband_onset_eV": null, "reflectance_percent": {"450 nm": 67, "550 nm": 60, "633 nm": 57, "650 nm": 56}, "permittivity_at_633_nm": {"ε1": 11, "ε2": 33}, "interband_ε2": {"0.5 eV": 44, "0.75 eV": 38, "1 eV": 29, "1.25 eV": 24, "1.5 eV": 27, "2 eV": 35, "3 eV": 15, "5 eV": 6.3}, "colour_CIELAB": {"L*": 82, "a*": 1, "b*": -5, "C*": 5}, "sunlight_absorbed_by_an_opaque_piece_percent": 40, "daylight_through_a_10_nm_film_percent": 13, "width_of_hyperbolic_range_eV": 0.0, "absorption_of_a_small_sphere_in_water_um2_per_um3": {"400 to 700 nm": 10, "700 to 1350 nm": 4.8}, "mean_interband_ε2_from_800_to_2500_nm": 32}, "ground_state": {"method": "r²SCAN", "program": "dft", "energy_above_hull_meV_per_atom": 57, "magnetic_order": "antiferromagnetic"}, "notes_on_the_results": {"notes": ["The free electrons' plasma energy is 4.18 eV (4.8 across c and 2.5 along c). The plasmon is given for light polarised across c, where the crystal conducts best. That polarisation's ε₁ first rises through zero at 1.32 eV, but with an ε₂ of 24 that is too damped to count as a plasmon. The lowest zero that is sharp, or has little loss, is the plasmon at 14.88 eV.", "Up to 8 eV, the mean ε₂ of the transitions between bands has a local peak of 35 at 2.0 eV. For light polarised across c, the ε₂ of the transitions between bands is already over 1 at 0.3 eV, the lowest energy that is looked at, so no onset is given. A clear window, in which it stays under 1 just above the plasmon, is looked for only where the plasmon lies under 5 eV.", "At 633 nm, depending on the polarisation, it reflects 55% across c and 63% along c, a contrast of 8 points.", "The absorption of a small sphere of it in water has no strong, clear peak between 0.5 and 5 eV, but rises to 77 μm² per μm³ by 5 eV. The sphere's plasmon needs ε₁ near −3.5 and a small ε₂.", "From 0.85 eV to 1.31 eV, ε₁ is negative for one polarisation and positive for another, and that is the widest of several such stretches. But to count as hyperbolic it has to be larger in size than ε₂ in both, and no such range is 0.05 eV wide. Within that stretch it comes nearest at 0.99 eV, where ε is −5.6 + 32i across c and 5.2 + 29i along c."]}, "run_times": {"this_property": ["r²SCAN single point with independent-particle optics (8 atoms, 2,312 k-points, 1,156-point k-mesh for the optics, 126 bands, k·p interpolation between the k-points, spin-polarised): 87 s on 16 vCPUs (AMD EPYC)."]}}